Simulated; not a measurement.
{"formula": "PbF2", "space_group": "Fm-3m", "property": "the optical frequencies, with the atoms that move in each", "method": {"name": "lattice dynamics at Γ, starting from the crystal as relaxed in revPBE", "program": "our DFT code", "run_in": "revPBE", "as_run": ["Our DFT code calculated the vibrations at Γ by perturbation theory in revPBE, for the relaxed crystal."], "in_general": "The harmonic frequencies at the zone centre of the primitive cell are calculated in the ground state's own method and magnetic order, for a metal or an insulator. They leave out the longitudinal shift, anharmonicity and the rest of the zone, so they can't show that a crystal is stable. Against 15 or more crystals' measurements, r²SCAN's and HSE06's highest frequency was typically 2 or 3% off, more if soft. Our DFT code gives the force constants, or VASP the forces on displaced atoms, from which our own scripts take them. The scripts impose the crystal's symmetry and the acoustic sum rule, and find the modes."}, "notes": ["Our DFT code calculated the vibrations at Γ by perturbation theory in revPBE, for the relaxed crystal."], "structure": {"cell": {"a": 6.074}, "sites": [["Pb", "4a", 0, 0, 0], ["F", "8c", 0.25, 0.25, 0.25]], "relaxed_in": "revPBE", "starting_structure": "a measured one from the Crystallography Open Database"}, "values": {"lowest_optical_vibration_at_Γ_in_cm⁻¹": 75, "highest_vibration_at_Γ_without_the_longitudinal_shift_in_cm⁻¹": 227}, "notes_on_the_results": {"notes": ["Optical vibrations at Γ in cm⁻¹, each with the element that has the largest share of its kinetic energy: 75 (×3, 85% F), 227 (×3, 100% F). In a polar crystal these are the transverse frequencies.", "Each element's frequency in cm⁻¹, if one of its atoms moved in every primitive cell, all in step, with the other atoms held, as a root mean square over sites and directions: Pb 29 and F 168. The root mean square of all the frequencies at Γ, with the three acoustic ones as zero, is 138 cm⁻¹."]}, "run_times": {"this_calculation": ["Our DFT code, revPBE DFPT Γ-point phonons with their ground state (3 atoms, 6×6×6 k-mesh): 4 s on 4 vCPUs (Intel Xeon)."]}}